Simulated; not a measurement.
{"formula": "BaZn3", "space_group": "P6_3/mmc", "property": "Bader charges", "method": {"name": "r²SCAN, with Bader's analysis of the density", "program": "our DFT code", "known_error": "In our tests on over 100 crystals, our DFT code's and VASP's mean charges of an element differed by 0.01 e in the median, and by about 0.3 e at most, in perchlorates, where our DFT code's match a calculation with all the electrons."}, "notes": ["A Bader charge is not an oxidation state: in a salt it's usually smaller, and in an alloy it also counts how the atoms share the space.", "Our own script averages the atoms' charges, and gives any maximum of the density on a bond between two like atoms of a non-metal or metalloid to those atoms.", "Electrons between the atoms, as in an electride, count as an atom's unless the density has a maximum there."], "values": {"mean_charges_e": {"Ba": 1.23, "Zn": -0.41}, "mean_basin_volumes_Å3": {"Ba": 31.3, "Zn": 23.8}}, "structure": {"cell": {"a": 7.473, "c": 4.249}, "sites": [["Ba", "2c", "1/3", "2/3", 0.25], ["Zn", "6h", 0.8816, 0.7632, 0.25]], "relaxed_in": "r²SCAN", "starting_structure": "a calculated one from the Alexandria database"}, "ground_state": {"method": "r²SCAN", "program": "our DFT code", "energy_above_hull_meV_per_atom": 59, "magnetic_order": "none"}, "notes_on_the_results": {"notes": ["The remaining notes are on the crystal's structure and ground state.", "Another structure of this formula, one from OQMD in space group Pmmn, lies 37 meV per atom below the crystal."]}, "run_times": {"this_property": ["Our DFT code, r²SCAN single point with Bader charges (8 atoms, 588 k-points): 28 s on 4 vCPUs (Intel Xeon)."]}}